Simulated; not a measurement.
{"formula": "InCr4S8", "space_group": "F-43m", "property": "Bader charges", "method": {"name": "r²SCAN, with Bader's analysis of the density", "program": "our DFT code", "known_error": "In our tests on over 100 crystals, our DFT code's and VASP's mean charges of an element differed by 0.01 e in the median, and by about 0.3 e at most, in perchlorates, where our DFT code's match a calculation with all the electrons."}, "notes": ["Sites are numbered by element in the order of the structure's list, and are given only where an element's atoms differ by 0.05 e or more.", "A Bader charge is not an oxidation state: in a salt it's usually smaller, and in an alloy it also counts how the atoms share the space.", "Our own script averages the atoms' charges, and gives any maximum of the density on a bond between two like atoms of a non-metal or metalloid to those atoms.", "Electrons between the atoms, as in an electride, count as an atom's unless the density has a maximum there.", "The remaining notes are on the crystal's structure and ground state.", "Without a U, r²SCAN can turn an insulating sulfide or selenide with moments into a metal, as r²SCAN did GaV₄S₈ in our tests, though most such metals had no gap in HSE06 either.", "r²SCAN can give a metal moments that are too large, or that the real one lacks, and can choose the wrong order."], "structure": {"cell": {"a": 10.071}, "sites": [["In", "4a", 0, 0, 0], ["Cr", "16e", 0.3827, 0.3827, 0.3827], ["S", "16e", 0.1397, 0.1397, 0.1397], ["S", "16e", 0.6165, 0.6165, 0.6165]], "relaxed_in": "r²SCAN", "starting_structure": "a calculated one, made by putting other elements into a structure from the Materials Project or the Crystallography Open Database and relaxing it with the learned potential PET-OMat"}, "values": {"mean_charges_e": {"In": 1.37, "Cr": 1.41, "S": -0.88}, "charges_of_unlike_sites_e": {"S1": -0.93, "S2": -0.83}, "mean_basin_volumes_Å3": {"In": 18.5, "Cr": 9.7, "S": 24.8}}, "ground_state": {"method": "r²SCAN", "program": "our DFT code", "energy_above_hull_meV_per_atom": 20, "magnetic_order": "ferromagnetic"}, "notes_on_the_results": {"notes": ["The remaining notes are on the crystal's structure and ground state.", "The ground state's Fermi level lies less than 0.1 eV below a gap of about 0.8 eV, with 1 hole between them for every 13 atoms."]}, "run_times": {"this_property": ["Our DFT code, r²SCAN single point with Bader charges (13 atoms, 8×8×8 k-mesh, spin-polarised): 24 s on 16 vCPUs (AMD EPYC)."]}}